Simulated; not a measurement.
{"formula": "K3Cu3As2", "space_group": "R-3m", "property": "Seebeck coefficient against doping and temperature", "of": {"carriers": "electrons"}, "method": {"name": "Boltzmann equation at a constant relaxation time, on r²SCAN's bands with spin–orbit coupling", "program": "The DFT code and BoltzTraP2 26.3.1", "known_error": "In our only tests with gaps over 1 eV in r²SCAN, on three oxides and TiCoSb, whose gaps reach 2.2 eV, it fell short of all 14 measured coefficients, typically by a third."}, "notes": ["BoltzTraP2 interpolated the bands from 240 k-points that symmetry leaves distinct, and misses further points near the edges by about 1 meV.", "Each mass is that of one parabolic band with as many electrons and the same conductivity or Seebeck coefficient.", "The values without an axis are for grains of all orientations side by side.", "While one sign of carrier conducts, the coefficient depends on how the relaxation time changes with energy, and not on its length. The second set of values has scattering in proportion to the density of states, which in doped crystals missed measurements by more, nearly always falling short, and sometimes had the wrong sign.", "The highest power factor is sought among the dopings of 10¹⁷ to 10²¹ per cm³ that give the coefficient the carriers' own sign, and leave the Fermi level within 0.5 eV of the gap.", "Doping only moves the Fermi level in the static crystal's bands, which is crude at 10²¹ per cm³. Phonon drag and polarons are left out, and whether the crystal can be so doped or so heated isn't calculated.", "The remaining notes are on the crystal's structure and ground state.", "The gap in r²SCAN is typically 20 to 30% too narrow, by our tests."], "values": {"net_doping_per_cm3": [1e+18, 1e+19, 1e+20, 1e+21], "seebeck_coefficient_microvolt_per_K": {"300 K": [-533, -337, -156, -48], "600 K": [-629, -432, -240, -89], "900 K": [-685, -487, -293, -121]}, "seebeck_coefficient_with_scattering_by_density_of_states_microvolt_per_K": {"300 K": [-477, -282, -111, -14], "600 K": [-569, -372, -183, -45], "900 K": [-623, -426, -232, -75]}, "seebeck_coefficient_by_axis_microvolt_per_K": {"a": {"300 K": [-534, -337, -156, -48], "600 K": [-630, -432, -240, -90], "900 K": [-686, -488, -294, -123]}, "c": {"300 K": [-532, -335, -155, -46], "600 K": [-627, -430, -238, -85], "900 K": [-679, -483, -288, -112]}}, "conductivity_over_relaxation_time_1e18_per_ohm_m_s": {"300 K": [0.065, 0.65, 6.3, 53], "600 K": [0.06, 0.6, 5.9, 51], "900 K": [0.055, 0.55, 5.4, 48]}, "conductivity_over_relaxation_time_by_axis_1e18_per_ohm_m_s": {"a": {"300 K": [0.08, 0.8, 7.8, 65], "600 K": [0.075, 0.74, 7.3, 63], "900 K": [0.069, 0.69, 6.8, 60]}, "c": {"300 K": [0.034, 0.34, 3.3, 27], "600 K": [0.031, 0.31, 3.1, 26], "900 K": [0.028, 0.28, 2.8, 24]}}, "undoped_seebeck_coefficient_microvolt_per_K": {"900 K": -616}, "undoped_seebeck_coefficient_with_scattering_by_density_of_states_microvolt_per_K": {"900 K": -770}, "undoped_seebeck_coefficient_by_axis_microvolt_per_K": {"a": {"900 K": -654}, "c": {"900 K": -454}}, "undoped_conductivity_over_relaxation_time_1e18_per_ohm_m_s": {"900 K": 0.0028}, "undoped_conductivity_over_relaxation_time_by_axis_1e18_per_ohm_m_s": {"a": {"900 K": 0.0034}, "c": {"900 K": 0.0016}}, "undoped_carriers_of_each_sign_per_cm3": {"900 K": 4.2e+16}, "fermi_level_above_the_conduction_band_bottom_eV": {"300 K": [-0.09, -0.03, 0.05, 0.23], "600 K": [-0.25, -0.13, 0.0, 0.22], "900 K": [-0.42, -0.24, -0.06, 0.2]}, "conductivity_mass_in_electron_masses": {"300 K": [0.43, 0.44, 0.45, 0.53], "600 K": [0.47, 0.47, 0.48, 0.56], "900 K": [0.51, 0.51, 0.52, 0.59]}, "seebeck_mass_in_electron_masses": {"300 K": [1.4, 1.4, 1.4, 1.6], "600 K": [1.4, 1.4, 1.4, 1.6], "900 K": [1.5, 1.5, 1.5, 1.5]}, "highest_power_factor_over_relaxation_time_1e10_W_per_m_K2_s": {"300 K": 16, "600 K": 44, "900 K": 73}, "doping_at_that_power_factor_per_cm3": {"300 K": 1e+20, "600 K": 4e+20, "900 K": 7e+20}, "seebeck_coefficient_at_that_power_factor_microvolt_per_K": {"300 K": -130, "600 K": -133, "900 K": -149}, "gap_of_these_bands_eV": 1.42}, "structure": {"cell": {"a": 5.749, "c": 20.505}, "sites": [["K", "3a", 0, 0, 0], ["K", "6c", 0, 0, 0.4105], ["Cu", "9d", 0.5, 0, 0.5], ["As", "6c", 0, 0, 0.2469]], "relaxed_in": "r²SCAN", "starting_structure": "a calculated one from the Materials Project"}, "ground_state": {"method": "r²SCAN", "program": "dft", "energy_above_hull_meV_per_atom": 0, "magnetic_order": "none"}, "notes_on_the_results": {"notes": ["The bands have a gap of 1.42 eV, against a gap of 1.45 eV without spin–orbit coupling.", "Within 0.3 eV of their bottom, the conduction bands have minima at the zone-boundary point k = (0, 0.5, 1) (3 valleys) and at the zone-boundary point k = (0, 0, 1.5) (one valley, 0.01 eV higher). Here k is in the reciprocal axes of the conventional cell. Valleys with a barrier of under 15 meV between them count as one.", "The undoped values hang on the gap, and the coefficient above all on the assumption that electrons and holes have the same relaxation time. At 900 K they hold only for a perfect crystal, since a real one's defects can outnumber so few carriers. At 300 and 600 K the gap is too wide for the sums to give them."]}, "run_times": {"this_property": ["r²SCAN+SOC single point with band energies, 3 runs (8 atoms, 4×4×4 k-mesh): from 11 s (bands at 32 k-points) to 28 s (bands at 114 k-points) on 16 vCPUs (AMD EPYC), summing to 60 s.", "BoltzTraP2, band interpolation and Boltzmann transport (8 atoms, 8 bands, 240 irreducible k-points): 4 s on 4 vCPUs (Intel Xeon).", "BoltzTraP2, band interpolation and search for valleys (8 atoms, 8 bands, 240 irreducible k-points): 2 s on 4 vCPUs (Intel Xeon).", "Together these used 16 vCPU-minutes."]}}